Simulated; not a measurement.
{"formula": "YMg4S5", "space_group": "I4/mmm", "property": "Bader charges", "method": {"name": "r²SCAN, with Bader's analysis of the density", "program": "our DFT code", "known_error": "In our tests on over 100 crystals, our DFT code's and VASP's mean charges of an element differed by 0.01 e in the median, and by about 0.3 e at most, in perchlorates, where our DFT code's match a calculation with all the electrons."}, "notes": ["A Bader charge is not an oxidation state: in a salt it's usually smaller, and in an alloy it also counts how the atoms share the space.", "Our own script averages the atoms' charges, and gives any maximum of the density on a bond between two like atoms of a non-metal or metalloid to those atoms.", "Electrons between the atoms, as in an electride, count as an atom's unless the density has a maximum there."], "structure": {"cell": {"a": 3.746, "c": 26.529}, "sites": [["Y", "2a", 0, 0, 0], ["Mg", "4e", 0, 0, 0.2018], ["Mg", "4e", 0, 0, 0.3964], ["S", "2b", 0, 0, 0.5], ["S", "4e", 0, 0, 0.1048], ["S", "4e", 0, 0, 0.2989]], "relaxed_in": "r²SCAN", "starting_structure": "a calculated one from the Alexandria database"}, "values": {"mean_charges_e": {"Y": 1.74, "Mg": 1.71, "S": -1.72}, "mean_basin_volumes_Å3": {"Y": 14.4, "Mg": 5.8, "S": 29.7}}, "ground_state": {"method": "r²SCAN", "program": "our DFT code", "energy_above_hull_meV_per_atom": 70, "magnetic_order": "none"}, "run_times": {"this_property": ["Our DFT code, r²SCAN single point with Bader charges (10 atoms, 484 k-points): 11 s on 4 vCPUs (AMD EPYC)."]}}